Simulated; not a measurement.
{"formula": "Mn2Co4GaAl", "space_group": "P4/mmm", "property": "magnetic ground state among collinear orders", "method": {"name": "r²SCAN", "program": "dft", "known_error": "On metals of V to Ni other than oxides and halides in our tests, it told rightly whether a magnet has a net moment or is an antiferromagnet in 82 of 96, made strong magnets' net moments 14% too large on average, and gave moments to 13 of 22 that have no magnetic order. Its competing phases and elements may have used any of our builds. Put on one zero, their energies agreed within 0.13 meV per atom in nine of ten, but about one magnetic run in fifty ended in another state."}, "notes": ["The moments are spins alone, and a site's is that within a sphere whose radius is about 0.4 of its atom's shortest bond.", "A label such as Mn1 counts that element's sites, in the structure's order.", "The polarisation is averaged over about 0.1 eV.", "Moments that are too large can reverse the polarisation's sign, as they do in iron.", "r²SCAN puts the magnetic metals Cr, Fe and Co too low in energy beside many of their compounds, so one that has been made can seem unstable, most of all where that element is among its competing phases.", "In our tests r²SCAN made most magnetic metals' net moments too large, a few by over half. A weak moment can be several times too large, and even a large one may not be real."], "caution": "Some of these results are doubtful; see the notes after them.", "values": {"magnetic_order": "ferromagnetic", "kind_of_order_is_decided_in_this_method": true, "net_moment_μB_per_formula_unit": 8.55, "magnetisation_T": 1.09, "site_moments_μB": {"Mn1": 2.85, "Mn2": 2.96, "Co": 0.88, "Ga": -0.08, "Al": -0.1}, "spin_polarisation_at_fermi_level_percent": 22, "list_of_orders": [{"order": "parallel spins", "energy_meV_per_magnetic_atom": 0}, {"order": "spins opposed in 1/4 of the Co–Mn1 pairs at 2.45 Å, 1/4 of the Co–Mn2 pairs at 2.46 Å and half of the Co–Co pairs at 2.83 Å (1.1 μB on Co)", "energy_meV_per_magnetic_atom": 48}, {"order": "spins opposed in 1/4 of the Co–Mn1 pairs at 2.45 Å, 1/4 of the Co–Mn2 pairs at 2.46 Å and 2/5 of the Co–Co pairs at 2.83 Å (1.1 μB on Co)", "energy_meV_per_magnetic_atom": 52}, {"order": "spins opposed in all of the Co–Mn1 pairs at 2.45 Å, none of the Co–Mn2 pairs at 2.46 Å and none of the Co–Co pairs at 2.83 Å", "energy_meV_per_magnetic_atom": 116}]}, "structure": {"cell": {"a": 4.008, "c": 5.673}, "sites": [["Mn", "1a", 0, 0, 0], ["Mn", "1d", 0.5, 0.5, 0.5], ["Co", "4i", 0, 0.5, 0.2487], ["Ga", "1b", 0, 0, 0.5], ["Al", "1c", 0.5, 0.5, 0]], "relaxed_in": "r²SCAN", "starting_structure": "a calculated one from the Open Quantum Materials Database"}, "ground_state": {"method": "r²SCAN", "program": "dft", "energy_above_hull_meV_per_atom": 7}, "notes_on_the_results": {"notes": ["By their coarse meshes of k-points, the list's energies can be several meV off.", "This is the lowest state found from 16 collinear starts. The list's distances and energies, per Mn or Co atom, are from rougher runs with fewer k-points, on the structure relaxed from parallel spins. With the two compared states relaxed and with the full k-points, the best other state of short period lies 32 meV per Mn or Co atom higher. An order that turns over less often, as with two layers up and two down, or unevenly, as with one spin in four, lies closer to parallel spins, at +30 meV per Mn or Co atom with the full k-points, but isn't counted as the best other state. The list leaves out further states, from +55 up."]}}